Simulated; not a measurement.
{"formula": "CuHg2InS4", "space_group": "Pmn2_1", "property": "point defect", "of": {"defect": "Cu on In's site"}, "method": {"name": "HSE06 supercell at one k-point, with the atoms held where r²SCAN left them after a search in PBEsol, and corrected for its size", "program": "VASP 6.6.1, with our DFT code for the band gap and the permittivities, our DFT code for the step to the valence-band top, and pydefect 0.10.1 for the correction", "known_error": "This sort of defect wasn't checked systematically, but donors' levels deeper than 0.1 eV were 0.3 eV from measured ones on average, and anion vacancies' 0.5 eV; those tests had no host whose gap r²SCAN closes. Any check of this hybrid's levels against measurement, here or in the notes, used r²SCAN's step from the supercell's highest filled level to the valence-band top. None was repeated with the hybrid's own step, which is used here. That step is calculated in our DFT code, and is taken to be the same in VASP."}, "notes": ["Charges from 0 to −4 were calculated, in a supercell of 48 atoms whose images lie 9.7 Å apart. There, at one mean-value k-point, away from Γ, VASP relaxed 18 defect structures with PBEsol, and then, with r²SCAN, the best at each charge that the defect held. A relaxation stops, often at its first step in the second functional, once it is predicted to gain under 4 meV more in the first or 8 meV in the second, and that gain is counted. One that runs out of steps may have up to 50 meV left. The size correction (after Kumagai and Oba) uses a static permittivity of 15.2 to 17.7 by axis, from our DFT code's perturbation theory with r²SCAN. That functional gives this crystal next to no gap, so the permittivity is a rough one, from a coarse k-mesh that avoids the points of high symmetry.", "Each charge's spin was chosen at a k-point that splits degenerate levels, and in PBEsol unless another came close there, so a higher one may be the true one. Only the nearest neighbours are listed, so longer bonds may be left out.", "The remaining notes are on the crystal's structure and ground state.", "r²SCAN puts Cu's and Ag's filled d levels too high, so such a compound's gap is typically 0.6 to 1.1 eV too narrow, and can close."], "caution": "Some of these results are doubtful; see the notes after them.", "structure": {"cell": {"a": 8.022, "b": 7.059, "c": 6.648}, "sites": [["Cu", "2a", 0, 0.1621, 0], ["Hg", "4b", 0.2488, 0.3318, 0.4942], ["In", "2a", 0, 0.8377, 0.4979], ["S", "2a", 0, 0.1577, 0.6538], ["S", "2a", 0, 0.8601, 0.1239], ["S", "4b", 0.2359, 0.3202, 0.1069]], "relaxed_in": "r²SCAN", "starting_structure": "a calculated one from the Alexandria database"}, "values": {"host_band_gap_eV": 0.72, "stable_charges": [0, -1, -2], "further_charges_may_be_stable": true, "transition_levels": [{"charges": "0/-1", "above_valence_band_eV": null, "below_conduction_band_eV": null}, {"charges": "-1/-2", "above_valence_band_eV": 0.67, "below_conduction_band_eV": 0.05}]}, "ground_state": {"method": "r²SCAN", "program": "our DFT code", "energy_above_hull_meV_per_atom": 15, "magnetic_order": "none"}, "notes_on_the_results": {"notes": ["VASP then ran HSE06 on four of the defect's structures and on the perfect cell, with the atoms held. Those are the states that were stable in r²SCAN or might become so, with any other spin that lay lowest in PBEsol but that neither of the two could hold, and the hybrid hasn't tested any other charge. The valence-band top is the perfect cell's highest level, moved by HSE06's own step from its k-point to the true top, and the gap of 0.7 eV is HSE06's by our DFT code. Spin–orbit coupling is left out, and may narrow that gap by up to a few tenths of an eV. The step from the perfect cell's highest filled level to the valence-band top is 0.17 eV, by two HSE06 runs in our DFT code on r²SCAN's structures: the perfect supercell at its one k-point, and the crystal's own cell on a k-mesh. Having only one k-point shifts that level, usually downwards through the exact exchange, and counting the step from it cancels that error.", "As the Fermi level rises through the gap, the defect's charge goes from 0 to −1, then −2. (0/−1) isn't settled: at a charge of 0, a further hole may well be held like the one before it, but this method can't show by how much. (−1/−2) lies 0.67 eV above the valence-band top and 0.05 eV below the conduction-band bottom. It isn't known whether the defect can turn positive.", "Counting from the valence-band top, the study from r²SCAN's energies, in the same gap, has (0/−1) not settled.", "At a charge of −2, it has 4 S at 2.28 to 2.32 Å, where In had 4 S at 2.49 Å. At a charge of −1, with one unpaired electron and 36% of the atoms' spin on one Cu, it has 4 S at 2.28 to 2.32 Å, where In had 4 S at 2.49 Å.", "Where Cu has a partly filled d or f shell, its levels are less sure, since its structures and spins come from semilocal functionals, and a hybrid too can misplace such a shell. That near the conduction-band bottom, and at so high a charge, (−1/−2) may not lie in the gap at all, given the error of the correction for the cell's size.", "These further numbers aren't settled. Another state at a charge of 0 isn't counted, since a carrier has a wide orbital, which in so small a cell gains too much by exchange with itself. If it is counted, then by HSE06's own states, at 0, −1 and −2, (0/−1) lies 0.12 eV above the valence-band top. The energy of so spread a hole depends on the cell. At its one k-point, the perfect crystal's highest filled level lies 0.17 eV below the valence-band top, and the hole gains up to 0.12 eV by exchange with itself."]}, "run_times": {"this_property": ["Our DFT code, r²SCAN single point (16 atoms, 36 k-points): 11 s on 4 vCPUs (AMD EPYC 9R45).", "Our DFT code, HSE06 single point, 2 runs (16 atoms, 54 k-points): 1.8 to 2.6 min each on 16 vCPUs (AMD EPYC).", "Our DFT code, HSE06 single point with band energies (16 atoms, 54 k-points, bands at 4 k-points): 7.6 min on 16 vCPUs (AMD EPYC).", "Our DFT code, r²SCAN single point with band energies (16 atoms, 54 k-points, bands at 4 k-points): 28 s on 4 vCPUs (Intel Xeon 6975P-C).", "Our DFT code, r²SCAN DFPT permittivity and Born charges with their ground state (16 atoms, 36 k-points): 22 min on 4 vCPUs (AMD EPYC 9R45).", "Our DFT code, r²SCAN DFPT Γ-point phonons with their ground state (16 atoms, 36 k-points): 38 min on 16 vCPUs (AMD EPYC).", "pydefect, finite-size charge corrections, 18 runs: 1 to 3 s each on 4 vCPUs, summing to 35 s.", "Our DFT code, HSE06 single point of the perfect supercell for the step to the valence-band top (48 atoms, 1 k-point): 13 s on 16 vCPUs (Intel Xeon).", "Our DFT code, HSE06 single point with band edges for the step to the valence-band top (16 atoms, 48 k-points): 21 s on 16 vCPUs (Intel Xeon).", "Its runs, timed or not, include those on the perfect crystal, and the semilocal search for the defect's structures."]}}